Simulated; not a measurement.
{"formula": "Ti3Sn", "space_group": "Pm-3n", "property": "Mössbauer parameters", "of": {"nucleus": "119Sn"}, "method": {"name": "r²SCAN", "program": "dft", "known_error": "In our tests its isomer shifts missed 27 measured ones by 0.12 mm/s on average, and its splittings were typically a quarter off, and too large for tin(II)."}, "notes": ["The parameters are for atoms at rest. Velocities are for the γ ray of 23.87 keV.", "The hyperfine field rests on the calculated magnetic order, leaves out its orbital and dipolar parts, and isn't given as a value. At Sb in Pd₂MnSb it was 15% too large (Phys. Rev. C 13, OSTI 7362589).", "The isomer shift is against CaSnO₃ or SnO₂, from the density at the nucleus by a straight line that is fitted to the measured shifts of 27 sites. How well it ranks similar crystals hasn't been tested.", "The values leave out spin–orbit coupling.", "The remaining notes are on the crystal's structure and ground state.", "r²SCAN can give a metal moments that are too large, or that the real one lacks, and can choose the wrong order."], "structure": {"cell": {"a": 5.269}, "sites": [["Ti", "6c", 0.25, 0, 0.5], ["Sn", "2a", 0, 0, 0]], "relaxed_in": "r²SCAN", "starting_structure": "a calculated one from the Alexandria database"}, "values": {"sites": {"Sn": {"isomer_shift_mm_per_s": 1.47, "quadrupole_splitting_mm_per_s": 0, "contact_hyperfine_field_T": null}}}, "ground_state": {"method": "r²SCAN", "program": "dft", "energy_above_hull_meV_per_atom": 0, "magnetic_order": "ferromagnetic"}, "notes_on_the_results": {"notes": ["At Sn the calculation gives a contact hyperfine field of −37.4 T, counted as positive along the crystal's net spin moment.", "By Löwdin's projections, Sn's valence shell holds 1.36 s and 3.50 p electrons. These counts move charge from anions to cations, so they compare only between sites with like neighbours, and to about 0.03 electron. In a few test crystals an s electron was worth about +3.6 mm/s of shift, and a p electron −0.4."]}, "run_times": {"this_property": ["r²SCAN single point with electric field gradients (8 atoms, 2,916 k-points, spin-polarised): 4.0 min on 16 vCPUs (Intel Xeon).", "r²SCAN single point with electric field gradients (8 atoms, 1,372 k-points, spin-polarised): 6.0 min on 4 vCPUs (Intel Xeon).", "r²SCAN single point (8 atoms, 864 k-points, spin-polarised): 3.9 min on 4 vCPUs (Intel Xeon).", "Together these used 1.7 vCPU-hours."]}}